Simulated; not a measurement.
{"material": "amorphous SiO₂/largely crystalline HfO₂ with an oxide layer of 75% B and 25% Hg", "family": "dipole layers between amorphous silica and largely crystalline hafnia", "design": {"dopant": "Hg", "codopant": "B", "share": 75}, "added_cations_1e14_per_cm2": {"B": 5.44, "Hg": 1.81}, "method": "Learned potentials made this structure. NEP89 quenched the two films, and PET-MAD relaxed them, and then, with every mass set to 25 u, melted the middle of the stack at 5000 K, held it at 3200 K for 4.5 ps, cooled it to 1400 K in 9 ps and then to 100 K, and relaxed it. r²SCAN at 500 eV (PAW, Γ point, dipole correction) then relaxed it for up to 12 steps, towards 0.12 eV/Å. Atoms tagged 0 stayed where the potentials put them, and those tagged 2 moved as one body. The undoped stacks' and crystalline oxides' values were calculated beforehand in the DFT code, with the same PAW files. A threshold shift is the vacuum step of a blank, which is the same stack with a layer of HfO₂, less this stack's.", "check_against_measurements": "This method missed its check: for six elements, differences between mean shifts were 0.32 V off, where 0.25 was allowed and predicting no change gives 0.44. That supports a large change's direction, and not its size. The other quantities are unchecked. No measured shift was compared for B. No measured shift was compared for Hg.", "limits": "There is no silicon channel, gate metal or fixed charge, and the layer was put at the interface by hand. The potentials have no explicit long-range electrostatics. PET-MAD's energies favour large dipoles more than r²SCAN's do, so it probably exaggerates differences between layers. The slab's free faces can set its gap. The melt's height is fixed by an assumed volume for each oxide, which the added thickness mostly repeats.", "note": "This is one small glass. Its step scatters from glass to glass by 0.6 to 1.2 V, depending on the layer, so only the mean of many is a prediction. A state's shares are as the DFT code divides it among the atoms, and another division would give other shares.", "zero_of_the_shifts": "The blank only adds HfO₂ to HfO₂, which should shift nothing, yet its vacuum step lies 0.26 ± 0.05 V from that of the stack with no layer, for an unknown cause. So the zero of these shifts is unsure by about that much, and those from the blank were mostly more negative than the measured ones.", "threshold_shift_of_all_cells_V": {"mean": -0.563, "standard_error": 0.1, "cells": 96, "mean_from_the_stack_with_no_layer": -0.303}, "r2SCAN": {"vacuum_step_hafnia_less_silica_eV": -0.912, "slab_gap_eV": 2.216, "highest_filled_state_shares": {"O": 0.95, "Si": 0.0, "Hf": 0.05, "B": 0.0, "Hg": 0.0}, "lowest_empty_state_shares": {"O": 0.47, "Si": 0.0, "Hf": 0.05, "B": 0.02, "Hg": 0.46}, "threshold_shift_V": 0.138, "largest_force_left_eV_per_angstrom": 2.707, "dopants": {"B": {"effective_coordination_number": 2.95, "oxygen_bond_angstrom": 1.374, "share_of_its_oxygens_on_Si": 0.12, "share_of_its_oxygens_on_Hf": 0.82}, "Hg": {"effective_coordination_number": 1.96, "oxygen_bond_angstrom": 2.043, "share_of_its_oxygens_on_Si": 0.0, "share_of_its_oxygens_on_Hf": 0.75}}, "Si_O_Si_bridges": 47, "oxygens_on_one_Si": 2, "O_O_bonds": 0}, "structure_from_the_learned_potentials": {"cell_angstrom": [10.5, 10.5, 29.0], "elements": "O O O O O O Si O O O O Si O Si O O O O O O Si Si O O O Si O O Si Si O O Si O O O Si Si O O O Si O Si O Si O O O O O Si Si Si O O Si Si O Si O Si O Si O O O Si O O O Si O O O Hf O O O Hf Hf Hf O O O Hf Hf O O O O O O O O O O O Hf O O Hf O Hf O Hf O O Hf Hf O O Hf O O Hf Hf Hf O O O O O Hf Hf Hf O O O O O O Hf O O O Hf Hf O O Hf Hf O O O B O B O O B O B O Hg B O O Hg O O B O", "tags": "1000110101101101010001000110101111010011010010111001100011011011001000101211222212112122121222211111122121122121211221122221211112122112111222121111111111111111111", "positions_angstrom": [[0.155, 5.467, 12.624], [0.661, 9.747, 8.273], [6.392, 0.08, 6.008], [7.056, 6.276, 7.898], [9.236, 1.406, 11.908], [6.571, 4.36, 9.672], [3.548, 4.322, 8.52], [0.963, 0.312, 12.678], [1.014, 5.761, 5.65], [1.565, 9.237, 10.652], [5.385, 9.273, 13.358], [2.032, 4.522, 5.949], [4.045, 7.137, 11.684], [6.594, 9.231, 10.069], [0.21, 8.219, 6.155], [8.571, 2.08, 9.533], [8.786, 9.761, 6.998], [3.672, 5.433, 9.68], [6.623, 9.384, 8.423], [3.448, 2.837, 9.167], [7.683, 5.137, 8.829], [4.496, 8.666, 12.124], [4.848, 4.446, 7.551], [6.923, 8.059, 6.073], [3.56, 4.6, 5.297], [10.376, 5.968, 9.583], [5.064, 4.58, 11.771], [0.083, 6.417, 8.062], [1.518, 10.34, 9.511], [8.781, 2.547, 8.023], [7.242, 7.808, 10.593], [2.566, 4.934, 11.974], [1.607, 9.389, 12.266], [10.16, 0.427, 15.502], [0.452, 0.403, 5.895], [0.87, 2.922, 12.145], [10.4, 6.648, 6.452], [6.131, 1.59, 6.576], [0.65, 4.634, 10.127], [8.925, 7.402, 12.558], [1.228, 3.154, 5.5], [1.063, 4.456, 11.72], [7.602, 1.926, 7.135], [0.953, 1.858, 6.461], [0.254, 7.124, 10.628], [5.069, 4.354, 5.944], [8.791, 5.782, 9.789], [5.114, 9.253, 10.724], [7.908, 10.01, 15.093], [2.431, 1.623, 7.071], [10.278, 2.245, 7.515], [0.339, 1.458, 11.73], [7.971, 1.506, 10.923], [3.51, 1.493, 8.263], [5.62, 2.829, 5.624], [5.017, 1.381, 7.729], [7.548, 6.879, 11.927], [6.534, 4.153, 11.287], [8.871, 6.285, 5.965], [3.87, 5.581, 11.304], [0.802, 1.149, 10.18], [7.275, 6.494, 6.306], [7.573, 5.231, 11.897], [10.445, 7.03, 12.225], [2.263, 4.556, 7.561], [8.531, 4.134, 7.891], [7.364, 0.039, 10.664], [10.399, 9.663, 6.828], [6.222, 5.468, 5.552], [3.064, 0.186, 9.072], [0.87, 8.124, 12.953], [7.186, 9.444, 6.887], [10.178, 8.611, 19.227], [4.06, 10.21, 23.69], [1.281, 2.84, 15.604], [9.317, 6.41, 19.152], [9.297, 2.563, 21.689], [7.557, 7.77, 23.645], [7.562, 10.212, 23.693], [5.808, 3.811, 23.273], [3.186, 9.021, 17.2], [7.559, 1.152, 22.168], [6.77, 7.102, 15.251], [9.469, 1.543, 17.88], [4.058, 2.517, 23.64], [9.088, 10.348, 19.068], [4.063, 6.397, 22.167], [9.31, 0.033, 21.879], [4.901, 0.83, 14.49], [4.057, 4.96, 23.698], [0.645, 6.104, 20.002], [2.303, 2.557, 21.688], [0.563, 4.957, 23.703], [9.305, 7.811, 21.687], [5.812, 0.034, 21.876], [9.089, 4.45, 19.018], [1.181, 2.69, 18.533], [1.947, 5.065, 14.98], [3.004, 2.676, 19.414], [7.17, 9.543, 19.028], [7.476, 6.72, 19.976], [5.812, 9.062, 23.265], [5.806, 2.56, 21.685], [9.726, 2.699, 19.492], [7.558, 4.962, 23.702], [6.833, 9.397, 16.701], [2.593, 7.753, 15.868], [0.553, 2.515, 23.643], [9.307, 3.812, 23.277], [5.755, 7.76, 19.351], [5.811, 5.281, 21.883], [2.395, 5.245, 17.533], [7.56, 6.4, 22.173], [3.486, 4.41, 19.851], [1.113, 9.977, 17.829], [2.313, 9.059, 23.266], [0.564, 6.394, 22.17], [5.784, 0.811, 19.109], [4.17, 7.244, 17.779], [2.319, 7.806, 21.681], [7.552, 2.518, 23.646], [4.067, 7.768, 23.638], [9.311, 5.284, 21.89], [3.672, 6.024, 16.127], [4.059, 1.148, 22.165], [2.569, 6.121, 19.248], [3.591, 3.546, 15.565], [1.969, 8.089, 18.687], [4.641, 6.428, 14.359], [0.568, 7.765, 23.637], [8.88, 9.68, 17.107], [2.311, 5.279, 21.88], [9.31, 9.063, 23.27], [0.124, 0.926, 20.115], [7.739, 1.36, 19.903], [0.561, 10.206, 23.696], [0.837, 1.341, 16.838], [4.514, 1.832, 16.182], [6.757, 7.447, 17.515], [2.308, 0.031, 21.877], [0.559, 1.147, 22.17], [2.309, 3.81, 23.273], [4.802, 9.527, 18.58], [5.812, 7.809, 21.681], [4.234, 6.796, 20.16], [9.046, 10.238, 15.804], [4.617, 2.393, 18.158], [6.405, 6.561, 16.496], [5.665, 5.469, 16.633], [6.343, 7.132, 12.924], [0.873, 8.879, 18.628], [3.146, 9.403, 12.623], [5.045, 9.991, 14.477], [9.491, 6.648, 17.224], [7.154, 3.35, 15.371], [5.879, 6.864, 14.19], [6.224, 0.813, 17.113], [2.922, 0.719, 16.626], [0.355, 5.864, 16.035], [6.927, 2.6, 11.549], [4.963, 9.314, 15.721], [2.233, 3.766, 15.373], [4.034, 1.076, 20.13]]}, "structure_after_r2SCAN": {"cell_angstrom": [10.5, 10.5, 29.0], "elements": "O O O O O O Si O O O O Si O Si O O O O O O Si Si O O O Si O O Si Si O O Si O O O Si Si O O O Si O Si O Si O O O O O Si Si Si O O Si Si O Si O Si O Si O O O Si O O O Si O O O Hf O O O Hf Hf Hf O O O Hf Hf O O O O O O O O O O O Hf O O Hf O Hf O Hf O O Hf Hf O O Hf O O Hf Hf Hf O O O O O Hf Hf Hf O O O O O O Hf O O O Hf Hf O O Hf Hf O O O B O B O O B O B O Hg B O O Hg O O B O", "tags": "1000110101101101010001000110101111010011010010111001100011011011001000101211222212112122121222211111122121122121211221122221211112122112111222121111111111111111111", "positions_angstrom": [[0.185, 5.515, 12.672], [0.661, 9.747, 8.273], [6.392, 0.08, 6.008], [7.056, 6.276, 7.898], [9.247, 1.358, 11.89], [6.572, 4.336, 9.655], [3.548, 4.322, 8.52], [1.022, 0.345, 12.687], [1.014, 5.761, 5.65], [1.605, 9.27, 10.686], [5.547, 9.183, 13.146], [2.032, 4.522, 5.949], [4.164, 7.072, 11.715], [6.532, 9.219, 10.064], [0.21, 8.219, 6.155], [8.566, 2.041, 9.525], [8.786, 9.761, 6.998], [3.668, 5.444, 9.672], [6.623, 9.384, 8.423], [3.448, 2.837, 9.167], [7.683, 5.137, 8.829], [4.507, 8.649, 12.028], [4.848, 4.446, 7.551], [6.923, 8.059, 6.073], [3.56, 4.6, 5.297], [10.352, 6.001, 9.585], [5.038, 4.486, 11.743], [0.083, 6.417, 8.062], [1.525, 10.342, 9.504], [8.781, 2.547, 8.023], [7.048, 7.794, 10.768], [2.559, 4.934, 11.973], [1.642, 9.402, 12.295], [10.38, -0.352, 15.647], [0.452, 0.403, 5.895], [0.811, 2.946, 12.146], [10.4, 6.648, 6.452], [6.131, 1.59, 6.576], [0.616, 4.671, 10.153], [8.885, 7.398, 12.547], [1.228, 3.154, 5.5], [1.04, 4.48, 11.729], [7.602, 1.926, 7.135], [0.953, 1.858, 6.461], [0.232, 7.155, 10.644], [5.069, 4.354, 5.944], [8.768, 5.82, 9.786], [5.001, 9.266, 10.602], [8.101, 9.32, 15.214], [2.431, 1.623, 7.071], [10.278, 2.245, 7.515], [0.348, 1.458, 11.717], [7.966, 1.46, 10.908], [3.51, 1.493, 8.263], [5.62, 2.829, 5.624], [5.017, 1.381, 7.729], [7.47, 6.846, 12.048], [6.526, 4.108, 11.259], [8.871, 6.285, 5.965], [3.881, 5.537, 11.285], [0.809, 1.153, 10.177], [7.275, 6.494, 6.306], [7.53, 5.22, 11.867], [10.415, 7.068, 12.235], [2.263, 4.556, 7.561], [8.531, 4.134, 7.891], [7.348, -0.012, 10.687], [10.399, 9.663, 6.828], [6.222, 5.468, 5.552], [3.064, 0.186, 9.072], [0.845, 8.16, 12.961], [7.186, 9.444, 6.887], [10.469, 7.797, 19.214], [4.286, 9.326, 23.749], [1.506, 2.094, 15.674], [9.533, 5.806, 19.265], [9.522, 1.68, 21.747], [7.782, 6.886, 23.703], [7.788, 9.329, 23.751], [6.033, 2.927, 23.331], [3.516, 8.372, 17.198], [7.785, 0.269, 22.226], [6.888, 6.606, 15.58], [9.705, 0.821, 17.983], [4.284, 1.633, 23.698], [9.313, 9.566, 19.192], [4.288, 5.514, 22.225], [9.535, -0.85, 21.937], [5.364, 0.534, 14.614], [4.283, 4.077, 23.757], [0.789, 5.254, 20.053], [2.528, 1.673, 21.746], [0.788, 4.073, 23.761], [9.53, 6.927, 21.746], [6.037, -0.85, 21.934], [9.361, 3.686, 19.081], [1.468, 1.974, 18.6], [2.035, 4.342, 15.025], [3.228, 1.845, 19.563], [7.438, 8.799, 19.459], [7.656, 5.772, 20.045], [6.038, 8.178, 23.323], [6.031, 1.677, 21.743], [10.072, 1.839, 19.629], [7.783, 4.078, 23.761], [6.926, 8.694, 16.735], [2.736, 7.214, 15.807], [0.778, 1.631, 23.702], [9.532, 2.928, 23.336], [6.056, 7.084, 19.549], [6.037, 4.398, 21.941], [2.516, 4.735, 17.598], [7.785, 5.517, 22.231], [3.646, 3.618, 19.804], [1.351, 9.216, 17.867], [2.539, 8.175, 23.324], [0.789, 5.511, 22.229], [6.091, 0.106, 19.248], [4.584, 6.653, 17.496], [2.544, 6.922, 21.739], [7.778, 1.635, 23.704], [4.292, 6.884, 23.697], [9.536, 4.401, 21.949], [3.653, 5.511, 16.072], [4.285, 0.264, 22.224], [2.728, 5.32, 19.388], [3.773, 2.902, 15.726], [2.315, 7.372, 18.735], [4.994, 5.594, 14.58], [0.794, 6.882, 23.696], [8.984, 8.988, 17.271], [2.537, 4.395, 21.939], [9.536, 8.18, 23.329], [0.395, 0.122, 20.151], [8.044, 0.719, 19.931], [0.786, 9.322, 23.754], [1.06, 0.605, 16.927], [4.751, 1.202, 16.352], [7.163, 6.787, 17.804], [2.533, -0.853, 21.935], [0.784, 0.263, 22.228], [2.534, 2.927, 23.331], [5.209, 8.831, 18.474], [6.038, 6.926, 21.739], [4.487, 6.031, 20.096], [9.222, 9.528, 15.953], [4.98, 1.755, 18.339], [6.738, 5.95, 16.803], [6.131, 4.723, 16.939], [6.457, 6.892, 13.266], [1.186, 8.113, 18.651], [3.186, 9.332, 12.68], [5.363, 9.678, 14.41], [9.528, 5.746, 17.308], [7.6, 3.634, 18.157], [6.083, 6.335, 14.425], [6.534, 0.2, 17.246], [3.198, 0.057, 16.763], [0.407, 4.943, 16.155], [6.93, 2.562, 11.536], [5.18, 8.84, 15.557], [2.417, 3.075, 15.477], [4.272, 0.199, 20.169]]}, "run_times": ["melt and quench of 2 cells with the learned potential PET-MAD, 64 runs (163 atoms): 2,008 to 6,392 s each on 4 vCPUs (AMD EPYC, Intel Xeon).", "r²SCAN relaxation, 120 runs (163 atoms): 135 to 1,587 s each on 16 vCPUs (AMD EPYC, Intel Xeon).", "HSE06 single point, 3 runs (163 atoms): 745 to 1,022 s each on 16 vCPUs (Intel Xeon)."]}